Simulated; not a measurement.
{"formula": "Zr2FeIr9", "space_group": "P4/mmm", "property": "plasma frequency and Fermi velocity", "method": {"name": "r²SCAN", "program": "The DFT code and BoltzTraP2 26.3.1", "known_error": "In our tests on 28 metals, its plasma frequencies missed the measured ones by 13% in the median and were mostly too high, most of all in the magnets Fe and FeSn, at 1.7 and 2.6 times the measured."}, "notes": ["BoltzTraP2 interpolated the bands from 1800 irreducible k-points. The sums over the Fermi surface are at 300 K, without spin–orbit coupling. The plasma frequency is Drude's, unscreened. All electrons are taken to have one mean free path λ, which isn't calculated. Correlations that make electrons heavier are left out.", "These are the figures of the magnetic order that is given, and can change much with that order.", "The remaining notes are on the crystal's structure and ground state.", "r²SCAN puts the magnetic metals Cr, Fe and Co too low in energy beside many of their compounds, so one that has been made can seem unstable, most of all where that element is among its competing phases.", "r²SCAN can give a metal moments that are too large, or that the real one lacks, and can choose the wrong order."], "values": {"plasma_frequency_eV": 4.86, "rms_fermi_velocity_1e5_m_per_s": 4.47, "resistivity_times_mean_free_path_1e-16_ohm_m2": 10.4, "lowest_plasma_frequency_eV": 4.22, "highest_plasma_frequency_eV": 5.15, "resistivity_times_mean_free_path_along_best_axis_1e-16_ohm_m2": 9.3, "resistivity_times_mean_free_path_along_worst_axis_1e-16_ohm_m2": 13.5, "spin_polarisation_of_current_percent": -7}, "structure": {"cell": {"a": 3.916, "c": 11.692}, "sites": [["Zr", "2g", 0, 0, 0.3299], ["Fe", "1a", 0, 0, 0], ["Ir", "1c", 0.5, 0.5, 0], ["Ir", "2e", 0, 0.5, 0.5], ["Ir", "2h", 0.5, 0.5, 0.3302], ["Ir", "4i", 0, 0.5, 0.1572]], "relaxed_in": "r²SCAN", "starting_structure": "a calculated one from the Alexandria database"}, "ground_state": {"method": "r²SCAN", "program": "dft", "energy_above_hull_meV_per_atom": 24, "magnetic_order": "ferromagnetic"}, "notes_on_the_results": {"notes": ["The plasma frequency is 5.15 eV in the ab plane and 4.22 along c, with a root mean square of 4.86.", "The resistivity times λ is 9.30 × 10⁻¹⁶ Ω m² in the ab plane and 13.5 along c, with a harmonic mean of 10.4.", "The mean plasma frequency is 3.31 eV for the majority spin and 3.56 eV for the minority spin, which add in squares. In these sums the two spins have 0.41 and 0.27 states per eV and atom, with root-mean-square velocities of 3.93 and 5.19 × 10⁵ m/s. With one relaxation time, the current's spin polarisation is 7%, in favour of the minority spin."]}, "run_times": {"this_property": ["r²SCAN single point with band energies, 14 runs (12 atoms, 648 k-points, spin-polarised): from 20 s (bands at 56 k-points) to 60 s (bands at 320 k-points) on 16 vCPUs, summing to 8.2 min.", "BoltzTraP2, band interpolation and Boltzmann transport, 5 runs (12 atoms, 28 bands): from 8 s (56 irreducible k-points) to 35 s (1,800 irreducible k-points) on 4 vCPUs (Intel Xeon), summing to 77 s.", "Together these used 2.3 vCPU-hours."]}}